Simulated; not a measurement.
{"property": "core-level binding energies and their shifts (XPS)", "surface": "bare NiSi(010), in the setting Pnma, whose b is the shortest axis", "species": "SiMe2Cl2 (dichlorodimethylsilane), after a reaction on the surface. It is split into C2H6ClSi (bonded to the surface's Ni and Si) and Cl (bonded to the surface's Si). Within the adsorbate 1 Si–Cl bond opened.", "structure_from": "r²SCAN+rVV10 in our DFT code relaxed it, after a search with a learned potential. That search was for the whole adsorbate and met this product on the way, so other products may lie lower, and the barrier to it wasn't calculated. In that functional it lies at -1.99 eV from the clean slab and the free adsorbate.", "series": ["Core levels of the products of the adsorption of the methylchlorosilanes on bare NiSi(010), in the setting Pnma, whose b is the shortest axis, changing the number of Cl", "Core levels of the products of the adsorption of SiMe2Cl2 on bare silicides and aluminides, changing the compound"], "slab": "The slab was cut from the bulk crystal, with 5 atomic layers. The lowest 2 are held at the bulk's places. Here its cell has 40 Ni, 41 Si, 2 C, 6 H and 2 Cl in all, on 1.13 nm², which makes 0.89 of the added species per nm². This five-layer slab takes a (1×2) distortion of up to 0.5 Å, which is calculated and not a measured one, and an adsorbate can change it. The clean face is metastable, as a rearranged form of a slab of 80 atoms lies about 0.1 eV lower in r²SCAN+rVV10.", "definition": "A binding energy is the energy that takes one electron out of that atom's core shell, with the other electrons relaxed and the nuclei held, as in the main line of an X-ray photoelectron spectrum (XPS). It counts from the Fermi level. For a shift from a gas, the clean face's work function is added. A shift is this line less the other, so that a positive one is a higher binding energy. Its initial-state part is the change in the depth of the shell's Kohn–Sham level without a hole, and its final-state part is the rest, which is negative where the hole is better screened. Satellites, multiplets and vibrations are left out.", "method": "Plane-wave PAW DFT in VASP 6.6.1, in r²SCAN, RPBE and PBEsol, all on that one structure, with a cutoff of 450 eV, real-space projectors, Gaussian smearing of 0.15 eV, a shifted 3×3 mesh, and the Coulomb kernel cut off across the vacuum. The PAW files are Ni, Si_GW, C, H and Cl_GW. Each energy is the difference of two self-consistent total energies, with and without the hole (ΔSCF). The hole is spherical and has no spin, and the rest of the core is frozen. The runs have no spin. The electron goes to the Fermi level. Our own classical correction, for a charge and its mirror image with the calculated dipole, takes out the repulsion of the hole's periodic images. Charges are Bader's, from critic2, and count the hole's own. They're only a rough guide to a shift, since a hole makes its atom's basin swell, and the border between two atoms of one element moves easily. So a species' gain of Bader electrons overstates what the hole draws from the slab, most of all where its atom is bonded to the surface. A bond here is a distance within about 0.4 Å of the sum of two covalent radii. For H that is 0.3 Å, so a line's fragment may be named without an H that bridges to the surface.", "scale": "The calculation gives only differences, so each functional is made to match one measured line of each element, which no shift depends on: Si 2p3/2 at 107.1 eV in SiH4 gas (our estimate from the 107.3 eV that Ozaki et al., 2016 give for Si 2p, which we take for the doublet's centre); Cl 2p3/2 at 207.39 eV in HCl gas (as given by Beach, 1985); C 1s at 290.84 eV in CH4 gas (as given by Wang and Chong, 2025); Ni 2p3/2 at 852.8 eV from the Fermi level in NiAl (as given by Hsu et al., 1988).", "known_errors": "Our lab check was on faces of metals, clean and with atoms or small molecules. r²SCAN missed 19 measured shifts of the substrate's own top atoms by 0.07 eV on average, or 20% of their mean size (RPBE by 0.06 eV and PBEsol by 0.06 eV), and by 0.1 at most, and had the right sign in 15 of the 15 of 0.2 eV or more. It missed 34 binding energies by 0.20 eV on average, or 0.05% (RPBE by 0.26 eV and PBEsol by 0.27 eV), and by 0.7 at most. In a change of those from one species or surface to another it missed by 0.29 eV, or 23% of the changes' mean size. That met our own marks. It had no case like this one, with such a species on this sort of substrate, so these values' errors may be larger. The scale of Ni is set in a metallic crystal, and carries over to other materials less well. On such scales r²SCAN's binding energies of gases were off from measurements by -0.1 to +0.1 eV for Sn, -1.2 to -0.3 eV for Ti, -1.1 to -0.3 eV for Cr, +0.3 to +0.4 eV for Fe and +0.2 to +0.9 eV for Co (at most 0.3%), and no other element was tested. A distance between such a line and another element's has that error too, and shifts between like compounds should be surer. On the molecules by which we chose the PAW files, r²SCAN's shifts differed on average from those of all-electron PySCF, whose whole core relaxes, by 0.18 eV for Si (7%; 6 molecules; 0.11 eV in the final-state part alone), 0.09 eV for Cl (3%; 7 molecules; 0.03 eV in the final-state part alone), 0.05 eV for C (1%; 10 molecules; 0.03 eV in the final-state part alone) and 0.08 eV for Ni (8%; 3 molecules; 0.23 eV in the final-state part alone). In tests on Al, Cu or Ru, a line moved by 0.02 eV on average and 0.07 at most with the holes twice as far apart, at the same coverage (6 holes, in PBEsol); by 0.01 eV on average and 0.02 at most with a finer k-mesh (6 holes, in PBEsol); by 0.04 eV on average and 0.14 at most with a cutoff of 600 eV and exact projectors (6 holes, in r²SCAN). At the top of a tall species the holes' distance moved one by 0.11 eV. No thicker slab of a metal was tested. No shift of a surface species from a free molecule was checked against measurements, and such a one also has the error of the face's vacuum level. The lines are for this coverage, and include the field of the species in the other cells. In three PBEsol tests outside metals, a quarter of the coverage moved a line by 0.14 to 0.37 eV, or 14 to 27% of the species' change to the vacuum level. A line also depends on its structure: bonds 0.02 Å shorter moved one molecule's Hf 4f by 0.22 eV.", "substrate": {"about": "Its own lines are of a hole in a supercell of 96 atoms of the bulk crystal, at the slab's calculated lattice. The scales' crystals have lattices of their own, so even a pure metal's line can differ a little from the one that sets its scale.", "binding_energy_eV": {"Ni 2p3/2": {"r²SCAN": 853.74, "RPBE": 853.68, "PBEsol": 853.66}, "Si 2p3/2": {"r²SCAN": 99.57, "RPBE": 99.68, "PBEsol": 99.77}}, "clean_face's_work_function_eV": {"r²SCAN": 4.72, "RPBE": 4.54, "PBEsol": 4.73}, "work_function_with_the_species_in_r²SCAN_eV": 4.4}, "lines": [{"line": "Si 2p3/2", "atom": "Si1", "which_is": "Si in C2H6ClSi, bonded to 2 C and Cl, and to Si of the surface", "atoms_like_it_with_itself": 1, "bond_lengths_ang": {"C": [1.86, 1.86], "Cl": [2.17], "surface Si": [2.34]}, "height_over_the_clean_face's_outermost_heavy_atom_ang": 2.4, "binding_energy_eV": {"r²SCAN": 100.62, "RPBE": 100.61, "PBEsol": 100.62}, "shifts": [{"from": "the substrate's own line", "eV": {"r²SCAN": 1.05, "RPBE": 0.93, "PBEsol": 0.86}, "initial-state_part_in_r²SCAN_eV": -0.01, "final-state_part_in_r²SCAN_eV": 1.06}, {"from": "free SiMe2Cl2's Si bonded to 2 C and 2 Cl", "eV": {"r²SCAN": -2.73, "RPBE": -2.75, "PBEsol": -2.63}, "initial-state_part_in_r²SCAN_eV": -0.3, "final-state_part_in_r²SCAN_eV": -2.43}], "in_r²SCAN": {"bader_charge_without_and_with_the_hole_e": [1.99, 1.03], "species'_gain_of_bader_electrons_with_the_hole": 0.96, "correction_for_the_hole's_images_already_included_eV": -0.05}}, {"line": "Cl 2p3/2", "atom": "Cl2", "which_is": "Cl, bonded to Si of the surface", "atoms_like_it_with_itself": 1, "bond_lengths_ang": {"surface Si": [2.11]}, "height_over_the_clean_face's_outermost_heavy_atom_ang": 2.0, "binding_energy_eV": {"r²SCAN": 198.79, "RPBE": 198.78, "PBEsol": 198.8}, "shifts": [{"from": "free SiMe2Cl2's Cl bonded to Si", "eV": {"r²SCAN": -2.31, "RPBE": -2.42, "PBEsol": -2.28}, "initial-state_part_in_r²SCAN_eV": 0.35, "final-state_part_in_r²SCAN_eV": -2.66}], "in_r²SCAN": {"bader_charge_without_and_with_the_hole_e": [-0.78, -0.09], "species'_gain_of_bader_electrons_with_the_hole": 0.45, "correction_for_the_hole's_images_already_included_eV": -0.02}}, {"line": "C 1s", "atom": "C3", "which_is": "C in C2H6ClSi, bonded to 3 H and Si", "atoms_like_it_with_itself": 2, "bond_lengths_ang": {"H": [1.09, 1.09, 1.09], "Si": [1.86]}, "height_over_the_clean_face's_outermost_heavy_atom_ang": 3.4, "binding_energy_eV": {"r²SCAN": 284.12, "RPBE": 284.17, "PBEsol": 284.13}, "shifts": [{"from": "free SiMe2Cl2's C bonded to 3 H and Si", "eV": {"r²SCAN": -1.69, "RPBE": -1.77, "PBEsol": -1.71}, "initial-state_part_in_r²SCAN_eV": 0.18, "final-state_part_in_r²SCAN_eV": -1.87}], "in_r²SCAN": {"bader_charge_without_and_with_the_hole_e": [-0.78, -1.43], "species'_gain_of_bader_electrons_with_the_hole": 0.7, "correction_for_the_hole's_images_already_included_eV": -0.14}}, {"line": "Cl 2p3/2", "atom": "Cl4", "which_is": "Cl in C2H6ClSi, bonded to Si, and to Ni of the surface", "atoms_like_it_with_itself": 1, "bond_lengths_ang": {"Si": [2.17], "surface Ni": [2.42]}, "height_over_the_clean_face's_outermost_heavy_atom_ang": 2.5, "binding_energy_eV": {"r²SCAN": 199.39, "RPBE": 199.41, "PBEsol": 199.39}, "shifts": [{"from": "free SiMe2Cl2's Cl bonded to Si", "eV": {"r²SCAN": -1.71, "RPBE": -1.8, "PBEsol": -1.69}, "initial-state_part_in_r²SCAN_eV": 0.76, "final-state_part_in_r²SCAN_eV": -2.47}], "in_r²SCAN": {"bader_charge_without_and_with_the_hole_e": [-0.72, -0.07], "species'_gain_of_bader_electrons_with_the_hole": 0.71, "correction_for_the_hole's_images_already_included_eV": -0.05}}, {"line": "Ni 2p3/2", "atom": "Ni5", "which_is": "surface Ni bonded to 4 Si, and to Cl of the species", "atoms_like_it_with_itself": 1, "bond_lengths_ang": {"Si": [2.22, 2.27, 2.34, 2.34], "species Cl": [2.42]}, "height_over_the_clean_face's_outermost_heavy_atom_ang": 0.2, "binding_energy_eV": {"r²SCAN": 852.83, "RPBE": 852.79, "PBEsol": 852.79}, "shifts": [{"from": "the substrate's own line", "eV": {"r²SCAN": -0.91, "RPBE": -0.89, "PBEsol": -0.88}, "initial-state_part_in_r²SCAN_eV": -0.91, "final-state_part_in_r²SCAN_eV": 0.0}], "in_r²SCAN": {"bader_charge_without_and_with_the_hole_e": [-0.38, 0.0], "correction_for_the_hole's_images_already_included_eV": 0.0}}, {"line": "Si 2p3/2", "atom": "Si6", "which_is": "surface Si bonded to 4 Ni and Si, and to Si of the species", "atoms_like_it_with_itself": 1, "bond_lengths_ang": {"Ni": [2.34, 2.39, 2.39, 2.45], "Si": [2.46], "species Si": [2.34]}, "height_over_the_clean_face's_outermost_heavy_atom_ang": 0.1, "binding_energy_eV": {"r²SCAN": 99.09, "RPBE": 99.21, "PBEsol": 99.33}, "shifts": [{"from": "the substrate's own line", "eV": {"r²SCAN": -0.48, "RPBE": -0.47, "PBEsol": -0.44}, "initial-state_part_in_r²SCAN_eV": -0.49, "final-state_part_in_r²SCAN_eV": 0.01}], "in_r²SCAN": {"bader_charge_without_and_with_the_hole_e": [0.27, -0.82], "correction_for_the_hole's_images_already_included_eV": 0.0}}, {"line": "Si 2p3/2", "atom": "Si7", "which_is": "surface Si bonded to 4 Ni and Si, and to Cl of the species", "atoms_like_it_with_itself": 1, "bond_lengths_ang": {"Ni": [2.26, 2.37, 2.41, 2.44], "Si": [2.47], "species Cl": [2.11]}, "height_over_the_clean_face's_outermost_heavy_atom_ang": 0.1, "binding_energy_eV": {"r²SCAN": 99.88, "RPBE": 99.93, "PBEsol": 100.03}, "shifts": [{"from": "the substrate's own line", "eV": {"r²SCAN": 0.31, "RPBE": 0.25, "PBEsol": 0.27}, "initial-state_part_in_r²SCAN_eV": 0.22, "final-state_part_in_r²SCAN_eV": 0.09}], "in_r²SCAN": {"bader_charge_without_and_with_the_hole_e": [0.83, 0.06], "correction_for_the_hole's_images_already_included_eV": 0.0}}], "agreement_of_the_functionals": {"shifts_whose_sign_they_agree_on": 8, "shifts_whose_sign_they_disagree_on": 0, "their_mean_span": "0.10 eV, or 7% of the shifts' mean size"}, "clean_face's_top_atoms'_binding_energies_in_r²SCAN_eV": ["Si bonded to 4 Ni and Si, 0.0 Å deep: 98.99", "Ni bonded to 4 Si, 0.0 Å deep: 852.90", "Si bonded to 5 Ni, 0.0 Å deep: 99.49", "Ni bonded to 5 Si, 0.1 Å deep: 852.82", "Ni bonded to 6 Si, 1.4 Å deep: 853.49", "Si bonded to 6 Ni and Si, 1.7 Å deep: 99.35", "Ni bonded to 6 Si, 2.0 Å deep: 853.55"], "structure": {"about": "In Å, with z along the outward normal. The atoms with lines are numbered, and the rest of the species and the slab's nearest atoms follow.", "cell_ang": [[10.179, 0.0, 0.0], [0.0, 11.095, 0.0], [0.0, 0.0, 22.0]], "atoms": ["Si1 0.00 0.00 0.00", "Cl2 3.10 -1.77 -0.40", "C3 1.17 1.09 0.95", "Cl4 -1.88 1.08 0.03", "Ni5 -1.59 1.78 -2.26", "Si6 0.11 0.18 -2.33", "Si7 2.64 -2.46 -2.35", "C -0.36 -1.61 0.85", "H -0.71 -1.43 1.86", "H -1.13 -2.18 0.31", "H 0.54 -2.22 0.89", "H 0.87 1.15 2.00", "H 1.18 2.09 0.53", "H 2.18 0.69 0.90", "Si -0.66 2.63 -4.09", "Ni 0.94 -3.95 -2.46", "Si -2.96 0.86 -3.83", "Si -2.34 3.99 -2.49", "Ni 1.07 -1.43 -3.80", "Ni -1.47 -0.85 -3.81", "Ni 3.50 -4.69 -2.58", "Ni 3.60 -0.81 -3.87", "Ni 0.98 2.45 -2.57", "Si 1.94 0.78 -3.85", "Si 4.52 -3.02 -3.85", "Ni -4.11 2.47 -2.58", "Si -2.45 -2.49 -2.44", "Si 1.92 -4.92 -4.16", "Si 0.13 -0.32 -5.62", "Si 2.67 -1.94 -5.65", "Ni -1.55 1.21 -5.70", "Si -0.55 -3.06 -3.89"]}, "run_times": ["the ground state of a slab in VASP, in PBEsol and then RPBE and then r²SCAN (91 atoms): 1,666 s on 16 vCPUs (AMD EPYC).", "a core hole of a slab in VASP, in PBEsol and then RPBE and then r²SCAN, 7 runs (91 atoms): 1,113 to 2,301 s each on 16 vCPUs (AMD EPYC, Intel Xeon)."]}